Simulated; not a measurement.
{"formula": "Pd(IO3)2", "space_group": "Pbca", "property": "the gap in a hybrid whose share of exact exchange follows the crystal's screening", "method": {"name": "a dielectric-dependent hybrid, starting from the crystal as relaxed in r²SCAN+rVV10", "program": "dft", "run_in": "DD-r²SCANH with spin–orbit coupling", "in_general": "DD-r²SCANH is r²SCAN with a share 1/ε∞ of exact exchange at every range. Elements beyond Ni bring spin–orbit coupling, except beside some lanthanides. Zero-point motion, narrowing wide gaps by up to 1 eV, is omitted. Allowing for both, over 39 solids (Riemelmoser et al., 2026, Nat. Commun. 17, 8323) its mean error was 0.1 eV for gaps under 4.5 eV and 0.4 above. HSE06 rivals it only below 2 eV. The DFT code gives the permittivity and the levels, and our own scripts find the band edges among them.", "caveats": ["This hybrid has no fitted number, but its authors chose r²SCAN as its base by agreement with measured band gaps, and this crystal may have been among those compared."]}, "structure": {"cell": {"a": 5.858, "b": 5.947, "c": 14.876}, "sites": [["Pd", "4a", 0, 0, 0], ["I", "8c", 0.0355, 0.076, 0.3482], ["O", "8c", 0.1178, 0.6764, 0.6054], ["O", "8c", 0.1849, -0.0138, 0.4495], ["O", "8c", 0.2429, 0.7216, 0.2853]], "relaxed_in": "r²SCAN+rVV10", "starting_structure": "a measured one from the Crystallography Open Database"}, "values": {"band_gap_by_DD-r²SCANH_in_eV": 3.25, "excess_of_the_least_direct_gap_over_the_band_gap_by_DD-r²SCANH_in_eV": 0.16, "electronic_permittivity_by_r²SCAN": 5.24}, "notes_on_the_results": {"notes": ["The DFT code calculated the crystal as relaxed in r²SCAN+rVV10, with no atom moved, in the dielectric-dependent hybrid DD-r²SCANH, which here is r²SCAN with 19.1% exact exchange at every range.", "That share is the inverse of the electronic permittivity, which by perturbation theory in r²SCAN is 5.24, the mean of the principal values 4.92, 5.37 and 5.44.", "Band gap in DD-r²SCANH, with spin–orbit coupling: 3.25 eV, indirect, from the zone-boundary point k = (0.5, 0.5, 0.5) to a point near k = (0, 0.25, 0). The least direct gap is 3.41 eV, at a point near k = (0, 0.19, 0). Without the coupling the band gap is 3.29 eV. The change that the coupling makes was found on a coarser k-mesh. Here k is in the reciprocal axes of the conventional cell."]}, "run_times": {"this_calculation": ["r²SCAN DFPT permittivity and Born charges with their ground state (36 atoms, 32 k-points, further k-points of its own for the field's response): 4.2 min on 16 vCPUs (Intel Xeon).", "r²SCAN-based global hybrid single point with band energies (36 atoms, 36 k-points, bands at 7 k-points): 9.7 min on 32 vCPUs (AMD EPYC).", "r²SCAN-based global hybrid single point with band energies (36 atoms, 8 k-points, bands at 7 k-points): 3.2 min on 16 vCPUs (AMD EPYC).", "r²SCAN+SOC single point with band energies (36 atoms, 12 k-points, with a search for the band edges over many further k-points): 90 s on 16 vCPUs (Intel Xeon).", "r²SCAN-based global hybrid+SOC single point with band energies (36 atoms, 8 k-points, bands at 3 k-points): 20 min on 8 vCPUs (AMD EPYC).", "Together these used 10 vCPU-hours."]}}